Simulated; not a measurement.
{"formula": "AuHf3N2", "space_group": "P6_3/mmc", "property": "Mössbauer parameters", "of": {"nucleus": "197Au"}, "method": {"name": "r²SCAN", "program": "dft", "known_error": "Those of linear gold(I) were 11 to 38% too small, and those of square-planar gold(III) up to 1.9 mm/s off, most of all where the measured one is near zero."}, "notes": ["Spin–orbit coupling is left out, which can move the gradients at and beside Au and Hf. In our tests it moved some heavy elements' by next to nothing, and Bi's in Bi₂Se₃ by over half.", "The line was fitted to shifts from −1.47 to +2.45 mm/s, so one outside that range may be further off."], "values": {"sites": {"Au": {"isomer_shift_mm_per_s": null, "quadrupole_splitting_mm_per_s": -5.39, "Vzz_1e21_V_per_m2": -50.8, "asymmetry": 0, "Vzz_axis": "along c"}}}, "structure": {"cell": {"a": 3.25, "c": 18.929}, "sites": [["Au", "2b", 0, 0, 0.25], ["Hf", "2a", 0, 0, 0], ["Hf", "4f", "1/3", "2/3", 0.1341], ["N", "4f", "1/3", "2/3", 0.569]], "relaxed_in": "r²SCAN", "starting_structure": "a calculated one from the Open Quantum Materials Database"}, "ground_state": {"method": "r²SCAN", "program": "dft", "energy_above_hull_meV_per_atom": 99, "magnetic_order": "none"}, "notes_on_the_results": {"notes": ["The parameters are for atoms at rest. Velocities are for the γ ray of 77.3 keV. The splitting has the sign of eQVzz, for the ground level's tabulated quadrupole moment Q of +547 mb (Stone, IAEA, INDC(NDS)-0833, 2021).", "At Au the isomer shift comes out as +5.65 mm/s.", "By Löwdin's projections in the DFT code, Au's d orbitals hold 9.51 electrons, and dxy + dx²−y² − (dxz + dyz)/2 − dz² is +0.08, with z along the axis of Vzz. These counts move charge from anions to cations, so they compare only between sites with like neighbours, and to about 0.03 electron. A positive imbalance makes Vzz more positive, but uneven p orbitals, which aren't counted, often outweigh it.", "The isomer shift is against a source in Pt, from the density at the nucleus by a straight line that is fitted to the measured shifts of 12 sites. It misses those by nearly a fifth of their range, so the shift isn't given as a value."]}, "run_times": {"this_property": ["r²SCAN single point with electric field gradients (12 atoms, 1,600 k-points): 1.9 min on 4 vCPUs (Intel Xeon).", "r²SCAN single point with electric field gradients on a coarser k-mesh as a check (12 atoms, 675 k-points): 46 s on 4 vCPUs (Intel Xeon).", "r²SCAN single point (12 atoms, 675 k-points): 52 s on 4 vCPUs (Intel Xeon).", "Together these used 14 vCPU-minutes."]}}